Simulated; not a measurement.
{"formula": "Cs2Tl2CdF6", "space_group": "C2/m", "property": "effective masses", "method": {"name": "r²SCAN without spin–orbit coupling or phonons, as the bare bands' conductivity masses, averaged over each edge's carriers at 300 K", "program": "The DFT code and BoltzTraP2 26.3.1", "known_error": "We have no test on bands as narrow as its holes', whose masses depend strongly on the functional, and whose real carriers often hop as small polarons, while in our tests the electrons' masses of 12 semiconductors were 8% off HSE06's."}, "notes": ["A carrier's mass is the harmonic mean over directions.", "The distance to the next band is the least at one k-point, among the states within 0.1 eV of the edge.", "Spin–orbit coupling on its heavy atoms can change the masses markedly.", "Coordinates of k are in the reciprocal axes of the conventional cell.", "The remaining notes are on the crystal's structure and ground state.", "Without spin–orbit coupling, the gap in r²SCAN of a halide of Tl or Pb is typically about 10% too narrow.", "With spin–orbit coupling a gap in r²SCAN is usually too narrow, so it needn't be nearer the real one than the gap without."], "values": {"electron_mass_mₑ": 0.85, "electron_masses_by_direction_mₑ": {"at 16° from the normal to the bc plane": 0.6, "along b": 0.88, "at 16° from c": 1.4}, "electron_density_of_states_mass_mₑ": 1.4, "effective_density_of_conduction_states_at_300_K_per_cm3": 4.1e+19, "conduction_bottom_at": "near k = (0.67, 0, −0.05)", "distance_to_the_next_conduction_band_eV": 0.45, "hole_mass_mₑ": 4.4, "hole_masses_by_direction_mₑ": {"at 12° from [10−1]": 2.9, "along b": 3.8, "at 19° from [101]": 13}, "hole_density_of_states_mass_mₑ": 5.3, "effective_density_of_valence_states_at_300_K_per_cm3": 3.1e+20, "valence_top_at": "zone-boundary point k = (0, 0, 0.5)", "distance_to_the_next_valence_band_eV": 0.17}, "structure": {"cell": {"a": 7.208, "b": 12.156, "c": 6.392, "beta": 105.51}, "sites": [["Cs", "4g", 0, 0.3426, 0], ["Tl", "4h", 0, 0.1564, 0.5], ["Cd", "2a", 0, 0, 0], ["F", "4i", 0.1689, 0, 0.7373], ["F", "8j", 0.1773, 0.1335, 0.1908]], "relaxed_in": "r²SCAN", "starting_structure": "a calculated one from the Alexandria database"}, "ground_state": {"method": "r²SCAN", "program": "dft", "energy_above_hull_meV_per_atom": 79, "magnetic_order": "none"}, "run_times": {"this_property": ["r²SCAN single point with band energies, 2 runs (11 atoms, 36 k-points): 9 s (bands at 1 k-point) and 25 s (bands at 64 k-points) on 4 vCPUs (Intel Xeon).", "r²SCAN single point with band energies, 4 runs (11 atoms, 36 k-points): from 16 s (bands at 281 k-points) to 19 s (bands at 320 k-points) on 16 vCPUs (Intel Xeon), summing to 70 s.", "BoltzTraP2, band interpolation and Boltzmann transport (11 atoms, 4 bands, 573 irreducible k-points): 7 s on 4 vCPUs (AMD EPYC).", "Together these used 21 vCPU-minutes."]}}